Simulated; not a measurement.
{"formula": "Se", "space_group": "P3_221", "property": "relaxed structure and ground state", "method": {"name": "r²SCAN+D4", "program": "dft", "in_general": "The crystal is relaxed with density functional theory in a plane-wave PAW code, using r²SCAN+D4, with spin. That is r²SCAN, a meta-GGA functional, with the D4 correction for dispersion forces. DFT starts from a learned potential's guess (PET-MAD or PET-OMat) where that lies near the starting structure, and from the starting structure too where the guess goes far. A few collinear magnetic orders are tried wherever a moment survives, and the relaxation keeps the starting symmetry unless such an order lowers it. All this is at 0 K, for perfectly ordered crystals, without zero-point energy, spin–orbit coupling or a Hubbard U. D4 adds an attraction between pairs of atoms, whose strength goes by their elements, their numbers of neighbours and their estimated charges, and a term for triples. For many elements the pairs' strength can change abruptly with the number of neighbours, which put steps of up to 40 meV per atom in the energies of their measured crystals as we scaled the cells. Such steps turned up with Be, Na, Mg, K, Ca, Cr, Mn, Fe, Co, Ni, Rb, Sr, Tc, Ru, Pd, In, Sn, Cs, Ba, Eu, Re, Os, Tl and Pb, though seldom with some of them. Smaller ones, of up to about 7 meV per atom, also turned up with some of the other elements, most often Mo and W."}, "structure": {"cell": {"a": 4.36, "c": 5.015}, "sites": [["Se", "3a", 0.2246, 0, "2/3"]], "relaxed_in": "r²SCAN+D4", "starting_structure": "a measured one from the Crystallography Open Database", "before_relaxation": {"space_group": "P3_221", "cell": {"a": 4.355, "c": 4.949}, "sites": [["Se", "3a", 0.217, 0, "2/3"]]}}, "values": {"volume_Å3_per_atom": 27.52, "density_g_per_cm3": 4.77, "formation_energy_eV_per_atom": 0.0, "band_gap_eV": 1.17, "least_direct_gap_eV": 1.34, "magnetic_order": "none"}, "measured": ["Measured at an unlisted temperature: a = 4.355 Å and c = 4.949 Å (Wyckoff, Crystal Structures, volume 1, 1963; COD 9008579). The relaxed volume is 1.6% larger. In the measured cell, the relaxed fractional coordinates put every atom within 0.04 Å of its measured place."], "notes_on_the_results": {"notes": ["Relaxed Se: space group P3_221, 3 atoms in the primitive cell, 27.52 Å³ per atom, 4.77 g/cm³", "Neighbours: Se has 2 Se at 2.38 Å (104° apart).", "The strongest bonds, judged by their lengths, form chains, and the shortest contact between those is Se–Se at 3.45 Å.", "Formation energy: 0.000 eV per atom, from trigonal Se (space group P3_121).", "Magnetism: no moments survive from a start with parallel spins.", "Band gap (r²SCAN+D4): 1.17 eV, indirect, from L to H. The least direct gap is 1.34 eV, at a point near k = (0.35, 0.3, 0.5). Here k is in the reciprocal axes of the conventional cell."]}, "run_times": {"this_calculation": ["r²SCAN+D4 single point (3 atoms, 5×5×5 k-mesh, spin-polarised): 10 s on 4 vCPUs (Intel Xeon).", "r²SCAN+D4 relaxation, 3 runs (3 atoms): from 12 s (135 k-points, 5 steps) to 28 s (486 k-points, 5 steps) on 4 vCPUs (Intel Xeon), summing to 68 s.", "r²SCAN+D4 single point with band energies, 6 runs (3 atoms, 135 k-points): from 3 s (bands at 10 k-points) to 8 s (bands at 106 k-points) on 4 vCPUs (Intel Xeon), summing to 29 s.", "Together these used 7.1 vCPU-minutes."]}}